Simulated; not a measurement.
{"formula": "Ti5Ir4Cu", "space_group": "P4/mmm", "property": "Mössbauer parameters", "of": {"nucleus": "193Ir"}, "method": {"name": "r²SCAN", "program": "dft", "known_error": "These runs use's own PAW data, which differ from the ground state's."}, "notes": ["Spin–orbit coupling is left out, which can move the gradients at and beside Ir. In our tests it moved some heavy elements' by next to nothing, and Bi's in Bi₂Se₃ by over half."], "caution": "The crystal's structure or ground state is in some doubt; see the notes after the results.", "values": {"sites": {"Ir1": {"isomer_shift_mm_per_s": 1.41, "quadrupole_splitting_mm_per_s": -1.23, "Vzz_1e21_V_per_m2": -7.95, "asymmetry": 0, "Vzz_axis": "along c (towards a neighbouring Ir)"}, "Ir2": {"isomer_shift_mm_per_s": 1.59, "quadrupole_splitting_mm_per_s": -1.53, "Vzz_1e21_V_per_m2": -9.94, "asymmetry": 0, "Vzz_axis": "along c"}}, "mean_isomer_shift_mm_per_s": 1.5}, "structure": {"cell": {"a": 3.136, "c": 15.041}, "sites": [["Ti", "1a", 0, 0, 0], ["Ti", "2g", 0, 0, 0.2006], ["Ti", "2g", 0, 0, 0.4023], ["Ir", "2h", 0.5, 0.5, 0.0991], ["Ir", "2h", 0.5, 0.5, 0.2996], ["Cu", "1d", 0.5, 0.5, 0.5]], "relaxed_in": "r²SCAN", "starting_structure": "a calculated one from the Alexandria database"}, "ground_state": {"method": "r²SCAN", "program": "dft", "energy_above_hull_meV_per_atom": 88, "magnetic_order": "none"}, "notes_on_the_results": {"notes": ["The parameters are for atoms at rest. Velocities are for the γ ray of 73 keV. The splitting has the sign of eQVzz, for the ground level's tabulated quadrupole moment Q of +751 mb (Stone, IAEA, INDC(NDS)-0833, 2021). A site's number counts its element's sites in the structure's order.", "By Löwdin's projections in the DFT code, Ir1's d orbitals hold 8.02 electrons, and dxy + dx²−y² − (dxz + dyz)/2 − dz² is +0.05, with z along the axis of Vzz; Ir2's d orbitals hold 8.02 electrons, and dxy + dx²−y² − (dxz + dyz)/2 − dz² is +0.03, with z along the axis of Vzz. These counts move charge from anions to cations, so they compare only between sites with like neighbours, and to about 0.03 electron. A positive imbalance makes Vzz more positive, but uneven p orbitals, which aren't counted, often outweigh it.", "The isomer shift is against Ir metal, from the density at the nucleus by a straight line that is fitted to the measured shifts of 7 sites. So few sites make the known error itself unsure, and five of them are complex ions, which we calculated in salts of our own choice.", "The remaining notes are on the crystal's structure and ground state.", "Started from a learned potential's guess instead, DFT relaxes the crystal into another form, with space group P4/mmm and 14.77 Å³ per atom, which is 45 meV per atom lower, and which the energy above the hull doesn't count."]}, "run_times": {"this_property": ["r²SCAN single point with electric field gradients (10 atoms, 2,704 k-points): 43 s on 4 vCPUs (Intel Xeon).", "r²SCAN single point with electric field gradients on a coarser k-mesh as a check (10 atoms, 1,176 k-points): 76 s on 4 vCPUs (Intel Xeon).", "r²SCAN single point (10 atoms, 576 k-points): 23 s on 4 vCPUs (Intel Xeon).", "Together these used 9.5 vCPU-minutes."]}}